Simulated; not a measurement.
{"formula": "ZnAlPSe", "space_group": "R3m", "property": "point defect", "of": {"defect": "Se on P's site"}, "method": {"name": "r²SCAN supercell at one k-point, searched from several starting structures in PBEsol, corrected for its size, and set against HSE06's band edges", "program": "VASP 6.6.1, with our DFT code for the band edges and the permittivity, and pydefect 0.10.1 for the correction"}, "notes": ["Charges from +1 to −1 were calculated, in a supercell of 48 atoms whose images lie 10.4 Å apart. There, at one mean-value k-point, away from Γ, VASP relaxed twelve defect structures with PBEsol, and then, with r²SCAN, the best at each charge that the defect held. A relaxation stops, often at its first step in the second functional, once it is predicted to gain under 4 meV more in the first or 8 meV in the second, and that gain is counted. One that runs out of steps may have up to 50 meV left. The size correction (after Kumagai and Oba) uses a static permittivity of 9.4 to 9.6 by axis.", "The remaining notes are on the crystal's structure and ground state.", "The gap in r²SCAN is typically 20 to 30% too narrow, by our tests."], "caution": "Some of these results are doubtful; see the notes after them.", "values": {"host_band_gap_eV": 2.91, "stable_charges": [1, 0, -1], "transition_levels": [{"charges": "+1/0", "above_valence_band_eV": 2.86, "below_conduction_band_eV": 0.06, "kind": "shallow donor"}, {"charges": "0/-1", "above_valence_band_eV": 2.89, "below_conduction_band_eV": 0.02}], "formation_energy_with_fermi_level_at_valence_band_top_eV": {"+1": -1.34, "0": 1.51, "-1": 4.4}, "formation_energy_with_fermi_level_in_mid_gap_eV": 0.11, "growth_for_these_energies": {"favours_the_defect": "most", "chemical_potentials_from_elements_at_0_K_eV": {"Se": -1.7, "P": -1.42}, "in_equilibrium_with": ["the phases into which the crystal would decompose, in its place", "elemental Zn", "solid AlP from the Materials Project", "solid ZnSe from the Materials Project", "solid ZnAl₂Se₄ from the Materials Project"]}, "opposite_growth": {"chemical_potentials_from_elements_at_0_K_eV": {"Se": -1.51, "P": -0.4}, "in_equilibrium_with": ["the phases into which the crystal would decompose, in its place", "solid ZnSe from the Materials Project", "solid ZnP₂ from the Materials Project", "solid Zn₃P₂ from the Materials Project"], "adds_to_formation_energy_eV": 0.83}}, "structure": {"cell": {"a": 3.924, "c": 19.337}, "sites": [["Zn", "3a", 0, 0, 0], ["Al", "3a", 0, 0, 0.4908], ["P", "3a", 0, 0, 0.1207], ["Se", "3a", 0, 0, 0.617]], "relaxed_in": "r²SCAN", "starting_structure": "a calculated one, made by putting other elements into a structure from the Materials Project or the Crystallography Open Database and relaxing it with the learned potential PET-OMat"}, "ground_state": {"method": "r²SCAN", "program": "our DFT code", "energy_above_hull_meV_per_atom": 9, "magnetic_order": "none"}, "notes_on_the_results": {"notes": ["Aligned by the mean electrostatic potential, HSE06's valence-band top lies 0.33 eV below r²SCAN's, and its conduction-band bottom 0.10 eV above r²SCAN's, whose gap is 2.49 eV with the supercell's settings. Unless it is said below, a deep level stays put while those edges move, so its depth changes by that edge's shift.", "The level (+1/0) is shallow: no deeper state of its electron was found by a search that began in PBEsol, and a hydrogen-like model with a calculated band mass of 0.37 free-electron masses binds it by roughly 0.056 eV.", "At a charge of +1, it has 1 Zn at 2.52 Å and 3 Al at 2.52 Å, where P had 1 Zn at 2.33 Å and 3 Al at 2.37 Å. At a charge of −1, it has 2 Al at 2.44 Å and 1 Zn at 2.45 Å, where P had 1 Zn at 2.33 Å and 3 Al at 2.37 Å (of which 1 Al is now 3.55 Å away), and one Al atom has moved 1.2 Å away from the defect's site.", "These energies put the crystal 9 meV per atom above its competing phases of other formulas, which is within the functional's error, so it is taken as level with them, which narrows the chemical potentials' range or fixes them.", "With the Fermi level less than 1.34 eV above the valence-band top its energy is below zero, so it would form until it had pushed the Fermi level back.", "The level (0/−1) lies so near the conduction-band bottom that the charge −1 may not be stable. Only the nearest neighbours are listed, so longer bonds may be left out. HSE06 often makes so wide a gap too narrow, by a few tenths of an eV or, in the widest, by over 2 eV, so levels may lie further from one edge or both than is given, and one just inside the true gap may be missed. The edges' error also passes into the formation energies of charged states, and of those with a shallow or localised carrier."], "on_the_method": {"known_error": "This sort of defect wasn't checked systematically, but donors' levels deeper than 0.1 eV were 0.4 eV from measured ones on average, and anion vacancies' 0.6 eV; formation energies were 0.5 eV off for Schottky and Frenkel pairs, nearly all in halides, and a like calculation of neutral oxygen vacancies was 0.8 eV off."}}, "run_times": {"this_property": ["Our DFT code, r²SCAN single point (4 atoms, 108 k-points): 4 s on 4 vCPUs (Intel Xeon 6975P-C).", "Our DFT code, HSE06 single point (4 atoms, 108 k-points): 13 s on 16 vCPUs (AMD EPYC).", "Our DFT code, r²SCAN single point with band energies (4 atoms, 256 k-points, bands at 4 k-points): 7 s on 4 vCPUs (AMD EPYC).", "Our DFT code, r²SCAN DFPT Γ-point phonons, permittivity and Born charges with their ground state (4 atoms, 196 k-points, further k-points of its own for the field's response): 34 s on 4 vCPUs (AMD EPYC).", "pydefect, finite-size charge corrections, 11 runs: 2 to 3 s each on 4 vCPUs (AMD EPYC), summing to 23 s.", "Its runs, timed or not, include those on the perfect crystal, and any on an element, but not those behind its hull of competing phases."]}}